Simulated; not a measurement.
{"formula": "Tl3NpSn2Te6", "space_group": "C2/m", "property": "Mössbauer parameters", "of": {"nucleus": "237Np"}, "method": {"name": "r²SCAN+rVV10", "program": "dft", "known_error": "In our tests its isomer shifts missed 6 measured ones by 6 mm/s on average, of a range of 92."}, "notes": ["The parameters are for atoms at rest. They are calculated with harder PAW data than usual. Velocities are for the γ ray of 59.54 keV.", "The isomer shift is against NpAl₂, from the density at the nucleus by a straight line that is fitted to the measured shifts of 6 sites. So few sites, of which only one is in a metal, make the known error itself unsure. The one of Np(VI) was missed by 16 mm/s when it was left out of the fit. We haven't compared this nucleus's calculated couplings with measured ones.", "Spin–orbit coupling is left out, which can move the gradients at and beside Tl, Np, Sn and Te. In our tests it moved some heavy elements' by next to nothing, and Bi's in Bi₂Se₃ by over half.", "The remaining notes are on the crystal's structure and ground state.", "A partly filled 5f shell has several states in r²SCAN, and a calculation can end in one that is up to 0.1 eV per atom above the lowest, with another gap and another ranking of the magnetic orders. In our tests, r²SCAN's volumes for metals with moments on uranium, plutonium or americium ran from 6% too small to 15% too large.", "The ground state's moments on neptunium are the spins alone, without the orbital moments that spin–orbit coupling brings. The real moments on neptunium, and their order, may be quite different, and in many such metals they vanish.", "r²SCAN+rVV10 can give a metal moments that are too large, or that the real one lacks, and can choose the wrong order."], "caution": "Some of these results are doubtful; see the notes after them.", "structure": {"cell": {"a": 7.766, "b": 13.428, "c": 8.241, "beta": 107.93}, "sites": [["Tl", "2a", 0, 0, 0], ["Tl", "4g", 0, 0.3306, 0], ["Np", "2d", 0, 0.5, 0.5], ["Sn", "4h", 0, 0.1661, 0.5], ["Te", "4i", 0.2469, 0, 0.7199], ["Te", "8j", 0.235, 0.3368, 0.7167]], "relaxed_in": "r²SCAN+rVV10", "starting_structure": "a calculated one from the Alexandria database"}, "values": {"sites": {"Np": {"isomer_shift_mm_per_s": 3, "quadrupole_coupling_mm_per_s": null}}}, "ground_state": {"method": "r²SCAN+rVV10", "program": "dft", "energy_above_hull_meV_per_atom": 34, "magnetic_order": "antiferromagnetic", "kind_of_order_is_decided_in_this_method": false}, "notes_on_the_results": {"notes": ["At Np the quadrupole coupling comes out as 1.08 mm/s in size. That isn't given as a value, since a coarser mesh of k-points changes it by 9.26 mm/s.", "No quadrupole coupling is given as a value, since the f shell may be partly filled, and this calculation can't be relied on for which of its orbitals are filled.", "No hyperfine field is given, since at Np it usually comes mostly from the 5f electrons' orbital moment, which needs spin–orbit coupling.", "The remaining notes are on the crystal's structure and ground state.", "The magnetic order is undecided, since the orders that were compared may have ended in different structures or states.", "The ground state's Fermi level lies about 0.3 eV below a gap of about 0.3 eV, with 2 holes between them for every 24 atoms. DFT can miss strong correlation in the 5f bands of neptunium, so the real states at the Fermi level may be quite different."]}, "run_times": {"this_property": ["r²SCAN+rVV10 single point with electric field gradients, 2 runs (24 atoms, spin-polarised, 800 eV cutoff): 28 min (135 k-points) and 55 min (252 k-points) on 32 vCPUs (Intel Xeon).", "r²SCAN+rVV10 single point with electric field gradients, with its SCF unconverged (24 atoms, 135 k-points, spin-polarised, 800 eV cutoff): 43 min on 32 vCPUs (Intel Xeon).", "Together these used 67 vCPU-hours."]}}